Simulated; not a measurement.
{"formula": "ScTi2Cu4", "space_group": "I4/mmm", "property": "orbital make-up of the electronic states", "method": {"name": "r²SCAN, with Löwdin's projections of the states", "program": "our DFT code", "known_error": "In our tests on 61 crystals, our DFT code and VASP agreed within 0.05 eV on a centre and 1 point on a share nine times in ten, but another choice of orbitals often changes a share by 10 to 60% of itself, and typically moves a centre by 0.1 eV, or by 0.3 for an early metal's d and 0.7 for a metal's p."}, "notes": ["Our DFT code projects the states on free atoms' orbitals, made orthogonal by Löwdin's method, and our own script averages over energy, so counts and shares are approximate.", "A shell's centre is the mean energy of the middle 80% of its filled states, over all its element's atoms, and its marks are the means around their 10% and 90% points. Its count includes its share of the bonds, so a formally empty shell has one too.", "Energies are from the Fermi level, and states are counted down to −12 eV, or −17 for Sc 3d and Ti 3d. A shell may have gaps between its marks, so its centre is a mean and needn't be a level. Weight in a distant band can pull a mark far out, and the centre too.", "Densities of states are of both spins, and are converged to about 5%, except beside narrow peaks and in dips. Those at the Fermi level are averaged over about 0.1 eV, so beside a steep edge they take in its tail.", "The rest of the states lies in shells that aren't named, such as most elements' outer s, or in no orbital, as between the atoms. Most metals' empty p shells aren't projected on, so their neighbours' counts and shares take in part of that weight.", "The d shell of Sc is wide enough to take in part of the neighbours' states, so its weight in the filled states and at the Fermi level can be too high."], "values": {"filled_shells": {"Sc 3d": {"electrons_per_atom": 2.1, "centre_eV": -2.13, "lower_mark_eV": -4.6, "upper_mark_eV": -0.3}, "Ti 3d": {"electrons_per_atom": 3.0, "centre_eV": -1.39, "lower_mark_eV": -3.9, "upper_mark_eV": -0.3}, "Cu 3d": {"electrons_per_atom": 9.7, "centre_eV": -3.36, "lower_mark_eV": -4.3, "upper_mark_eV": -2.4}}, "states_at_the_fermi_level_per_eV_per_atom": 0.53, "mean_states_per_eV_per_atom_in_ranges_from_the_fermi_level": {"−1.5 to 0 eV": 0.72, "−0.3 to 0 eV": 0.61, "0 to 0.3 eV": 0.41, "0 to 1.5 eV": 0.68}, "shares_at_the_fermi_level_percent": {"Ti 3d": 44, "Sc 3d": 16, "Cu 3d": 6, "the rest": 34}, "states_at_the_fermi_level_per_eV_per_atom_of_its_element": {"Sc 3d": 0.58, "Ti 3d": 0.81, "Cu 3d": 0.059}}, "structure": {"cell": {"a": 3.162, "c": 20.154}, "sites": [["Sc", "2a", 0, 0, 0], ["Ti", "4e", 0, 0, 0.2917], ["Cu", "4e", 0, 0, 0.1384], ["Cu", "4e", 0, 0, 0.4237]], "relaxed_in": "r²SCAN", "starting_structure": "a calculated one, made by putting other elements into a structure from the Materials Project or the Crystallography Open Database and relaxing it with the learned potential PET-OMat"}, "ground_state": {"method": "r²SCAN", "program": "our DFT code", "energy_above_hull_meV_per_atom": 13, "magnetic_order": "none"}, "notes_on_the_results": {"notes": ["Within 1.5 eV of the Fermi level the density of states, per eV and atom and averaged over about 0.1 eV, is highest (1.32) at −0.85 eV. It stays above half of that from −1.13 to −0.68 eV. Within 1.5 eV of the Fermi level it is lowest (0.31) at +0.55 eV."]}, "run_times": {"this_property": ["Our DFT code, r²SCAN single point with density of states (7 atoms, 11×11×11 k-mesh, 21×21×21 k-mesh for the density of states): 23 s on 16 vCPUs (AMD EPYC)."]}}